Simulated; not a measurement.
{"formula": "Y3RhIn5", "space_group": "P-62m", "property": "electron–phonon coupling and superconductivity", "method": {"name": "Harmonic phonons and their coupling to the electrons by linear response in r²SCAN, without spin–orbit coupling, and then the isotropic Eliashberg equations, with an assumed μ* of 0.13, the conventional value (arXiv:cond-mat/9604124), which we take at the phonons' root mean square energy", "program": "dft", "known_error": "In our tests on 39 superconductors it gave 0.3 to 5.5 times the measured transition temperature, and typically 1.3 times, on 20 its λ was typically 1.5 times the value inferred from experiment, and a few metals that hardly superconduct, or don't, got transitions of up to 12 K."}, "notes": ["The mesh of phonons stands for a supercell 14 Å wide. The electrons' smearing of 0.4 eV, with which the phonons were calculated, can hide a weak charge-density wave. For the sums over the Fermi surface, the phonons and their coupling were interpolated onto a much denser mesh.", "With an eighth of the points on the mesh for the Fermi surface, λ comes out within 1%. The full mesh's density of states is within 3% of the converged one. The phonons' own mesh wasn't refined. At q = (0, 0, 0.5) and q = (0.5, 0, 0.5) in the reciprocal axes of the cell that is given, where a distortion would double the primitive cell, the phonons are merely interpolated, so an instability there could be missed.", "A transition temperature of zero means that none was found down to 0.1 K."], "caution": "Some of these results are doubtful; see the notes after them.", "structure": {"cell": {"a": 7.434, "c": 4.502}, "sites": [["Y", "3f", 0.394, 0, 0], ["Rh", "1a", 0, 0, 0], ["In", "2d", "1/3", "2/3", 0.5], ["In", "3g", 0.7633, 0, 0.5]], "relaxed_in": "r²SCAN", "starting_structure": "a guess, made by putting other elements into another crystal's structure, and relaxing or resizing it with learned potentials"}, "values": {"electron_phonon_coupling_lambda": 0.2, "lambda_by_the_element_that_moves": {"Y": 0.07, "Rh": 0.02, "In": 0.12}, "three_lowest_branches_share_of_lambda_percent": 15, "most_strongly_coupled_share_of_the_zone_that_gives_half_of_lambda_percent": 37, "superconducting_temperature_K": 0.0, "superconducting_temperature_at_other_mu_star_K": {"0.10": 0, "0.16": 0}, "superconducting_temperature_anisotropic_K": 0.0, "sommerfeld_coefficient_with_phonon_enhancement_mJ_per_K2_per_mol_of_formula_units": 7.7, "states_of_both_spins_at_fermi_level_per_eV_per_atom": 0.3, "plasma_energy_eV": 3.1, "root_mean_square_fermi_speed_1e6_m_per_s": 0.54, "coupling_weighted_logarithmic_mean_phonon_energy_meV": 13, "coupling_weighted_root_mean_square_phonon_energy_meV": 14, "lambda_times_mean_square_phonon_energy_meV2": 42, "phonon_energy_below_which_half_of_lambda_lies_meV": 13, "highest_phonon_energy_meV": 23}, "ground_state": {"method": "r²SCAN", "program": "dft", "energy_above_hull_meV_per_atom": 0, "magnetic_order": "none"}, "notes_on_the_results": {"notes": ["The density of states is averaged over much less than 0.1 eV, and a mean over that range differs from it."]}, "run_times": {"this_property": ["r²SCAN single point, 2 runs (9 atoms): 4 s (45 k-points) and 12 s (539 k-points) on 4 vCPUs (AMD EPYC).", "r²SCAN relaxation (9 atoms, 200 k-points, 5 steps): 13 s on 4 vCPUs (AMD EPYC).", "r²SCAN relaxation (9 atoms, 539 k-points, 5 steps): 17 s on 16 vCPUs (Intel Xeon).", "r²SCAN DFPT electron–phonon coupling with its ground state, Boltzmann resistivity and Eliashberg equations (9 atoms, 96 k-points, 12-point q-mesh, 2,592-point fine k- and q-mesh): 7.8 min on 60 vCPUs (Intel Xeon).", "Together these used 7.9 vCPU-hours."]}}